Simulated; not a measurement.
{"formula": "C10H22Cl2CuN2", "space_group": "C2", "property": "effective masses", "method": {"name": "r²SCAN+rVV10 without spin–orbit coupling or phonons, as the bare bands' conductivity masses, averaged over each edge's carriers at 300 K", "program": "The DFT code and BoltzTraP2 26.3.1"}, "notes": ["A carrier's mass is the harmonic mean over directions.", "The distance to the next band is the least at one k-point, among the states within 0.1 eV of the edge.", "The moments are held in their order, which a real crystal may have lost at 300 K. Another order, even of nearly the same energy, can halve or double a heavy mass.", "Values are capped at 50 mₑ. A heavier mass is only rough, and the interpolation's noise can make it far too light.", "The remaining notes are on the crystal's structure and ground state.", "r²SCAN binds monovalent Cu in halides too weakly against divalent Cu and the metal, by 0.3 to 0.5 eV for each Cu atom in our tests against measurement. So it makes the real CuCl, CuBr and CuI unstable, and halides with less Cu too stable.", "Without a U, the gap in r²SCAN+rVV10 of a compound with moments on an open d shell can be several times too narrow.", "r²SCAN+rVV10 can choose the wrong magnetic order, or give one to a crystal that really has none."], "caution": "Some of these results are doubtful; see the notes after them.", "structure": {"cell": {"a": 8.407, "b": 10.489, "c": 7.911, "beta": 117.52}, "sites": [["N", "4c", 0.1155, -0.001, 0.1946], ["H", "4c", 0.0242, 0.2434, 0.2628], ["H", "4c", 0.024, 0.9069, 0.367], ["H", "4c", 0.0982, 0.0662, 0.4373], ["H", "4c", 0.1127, 0.0374, 0.7641], ["H", "4c", 0.1152, 0.4457, 0.1696], ["H", "4c", 0.1189, 0.4759, 0.7626], ["H", "4c", 0.1396, 0.5526, 0.5737], ["H", "4c", 0.1952, 0.1189, 0.0379], ["H", "4c", 0.1939, 0.3602, 0.0318], ["H", "4c", 0.177, 0.3852, 0.608], ["H", "4c", 0.2554, 0.2404, 0.328], ["Cu", "2a", 0, 0.8536, 0], ["C", "4c", 0.0245, 0.0031, 0.3158], ["C", "4c", 0.0935, 0.3594, 0.0844], ["C", "4c", 0.0922, 0.1207, 0.0863], ["C", "4c", 0.1212, 0.241, 0.2064], ["C", "4c", 0.1922, 0.4764, 0.6796], ["Cl", "4c", 0.0972, 0.703, 0.23]], "relaxed_in": "r²SCAN+rVV10", "starting_structure": "a measured one from the Crystallography Open Database"}, "values": {"electron_mass_mₑ": 33, "electron_masses_by_direction_mₑ": {"along b": 16, "at 8° from the normal to the ab plane": 41, "at 8° from a": "over 50"}, "electron_density_of_states_mass_mₑ": 10, "effective_density_of_conduction_states_at_300_K_per_cm3": 8.5e+20, "distance_to_the_next_conduction_band_of_its_spin_eV": 3.46, "hole_mass_mₑ": 15, "hole_masses_by_direction_mₑ": {"along b": 5.4, "at 9° from the normal to the ab plane": "over 50", "at 9° from a": "over 50"}, "hole_density_of_states_mass_mₑ": 13, "effective_density_of_valence_states_at_300_K_per_cm3": 1.1e+21, "distance_to_the_next_valence_band_of_its_spin_eV": 0.92}, "ground_state": {"method": "r²SCAN+rVV10", "program": "dft", "energy_above_hull_meV_per_atom": 134, "magnetic_order": "antiferromagnetic"}, "notes_on_the_results": {"notes": ["Electrons: 15.9 mₑ along b, 41.2 at 8° from the normal to the ab plane and 250 at 8° from a, with a harmonic mean of 32.9. Their density-of-states mass, with all bands and valleys, is 10.4 mₑ. At the edge's own wavevector, the next band of its spin lies 3.72 eV higher. Among the states within 0.1 eV of the edge, that vertical distance falls to about 3.46 eV.", "Holes: 5.40 mₑ along b, 70 at 9° from the normal to the ab plane and 180 at 9° from a, with a harmonic mean of 14.6. Their density-of-states mass, with all bands and valleys, is 12.5 mₑ. At the edge's own wavevector, the next band of its spin lies 1.00 eV lower. Among the states within 0.1 eV of the edge, that vertical distance falls to about 0.92 eV.", "The gap of these bands, 1.32 eV, is well under HSE06's, 3.02, but HSE06 can overstate the gaps of such compounds, so either may be the nearer.", "The magnetic cell is twice as large as the crystal's primitive cell. That folds the bands, so the next band can be the same one, brought from another wavevector.", "The remaining notes are on the crystal's structure and ground state.", "Its volume ends 7% smaller than in the measured structure from which it began. The calculation leaves out thermal and zero-point expansion."], "on_the_method": {"known_error": "We have no test on magnets or on crystals of molecules or on bands as narrow as its electrons' and holes', whose masses depend strongly on the functional, and whose real carriers often hop as small polarons."}}, "run_times": {"this_property": ["r²SCAN+rVV10 single point with band energies, 4 runs (74 atoms, 72 k-points, spin-polarised): from 80 s (bands at 33 k-points) to 7.3 min (bands at 320 k-points) on 16 vCPUs (AMD EPYC), summing to 18 min.", "BoltzTraP2, band interpolation and Boltzmann transport (74 atoms, 4 bands, 136 irreducible k-points): 2 s on 4 vCPUs (AMD EPYC).", "Together these used 4.7 vCPU-hours."]}}